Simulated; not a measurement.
{"series": "N on As's site in BAs, at each charge, as a scatterer of heat", "what_changes": "the charge", "about": "These values are gathered from the members' own records, and the series may have further members that aren't given here. A pair of members is compared in the methods that have both. The methods disagree on it if two put it in opposite orders, each by more than any stated margin, and it's otherwise too close to tell if one is within that margin. Signs are counted likewise. A percentage is null where the mean size is within the margin. Agreement between methods doesn't show that they're right.", "quantities": [{"quantity": "the thermal resistivity that 1e20 defects per cm³ add at 300 K, in m K/kW", "methods_and_checks": ["Each value is from VASP's force constants in that method, our T-matrix for one defect, and phono3py's Boltzmann equation, with our own sum over the three lowest branches. HSE06 and PBEsol take part of their force constants from r²SCAN, so the three aren't independent. Scattering by free carriers is left out, and for dopants that give them the measured added resistivity is typically four times r²SCAN's. For other impurities r²SCAN's is typically off by a factor of 1.6, either way. Both missed our pass mark of 1.5. Defects nearly always lower the conductivity, so the tally of signs says little here."], "members": [{"member": "a charge of 0", "r²SCAN": 4.09, "HSE06": 3.81, "PBEsol": 4.03}, {"member": "a charge of −1", "note": "In r²SCAN the guest has moved 0.5 Å off the site of the As that it replaces, so it isn't a plain substitution.", "r²SCAN": 6.72, "HSE06": 6.43, "PBEsol": 6.79}], "agreement": {"all methods": {"on_each_member's_sign": {"agree": 2, "disagree": 0}, "on_each_pair's_order": {"agree": 1, "disagree": 0}}, "HSE06 against r²SCAN": {"on_each_member's_sign": {"agree": 2, "disagree": 0}, "on_each_pair's_order": {"agree": 1, "disagree": 0}, "mean_difference": -0.285, "mean_absolute_difference_as_percent_of_the_mean_size": 5.3, "mean_absolute_difference_in_changes_between_members_as_percent_of_their_mean_size": 0.4}, "PBEsol against r²SCAN": {"on_each_member's_sign": {"agree": 2, "disagree": 0}, "on_each_pair's_order": {"agree": 1, "disagree": 0}, "mean_difference": 0.005, "mean_absolute_difference_as_percent_of_the_mean_size": 1.2, "mean_absolute_difference_in_changes_between_members_as_percent_of_their_mean_size": 4.9}}}, {"quantity": "the fall in the conductivity, as a mean over directions, at 300 K with 1e20 defects per cm³, in per cent", "methods_and_checks": ["Each value is from VASP's force constants in that method, our T-matrix for one defect, and phono3py's Boltzmann equation, with our own sum over the three lowest branches. HSE06 and PBEsol take part of their force constants from r²SCAN, so the three aren't independent. Scattering by free carriers is left out, and for dopants that give them the measured added resistivity is typically four times r²SCAN's. For other impurities r²SCAN's is typically off by a factor of 1.6, either way. Both missed our pass mark of 1.5. Defects nearly always lower the conductivity, so the tally of signs says little here."], "members": [{"member": "a charge of 0", "r²SCAN": 85.5, "HSE06": 86.0, "PBEsol": 83.4}, {"member": "a charge of −1", "note": "In r²SCAN the guest has moved 0.5 Å off the site of the As that it replaces, so it isn't a plain substitution.", "r²SCAN": 90.7, "HSE06": 91.2, "PBEsol": 89.4}], "agreement": {"margin": 1.0, "all methods": {"on_each_member's_sign": {"agree": 2, "disagree": 0}, "on_each_pair's_order": {"agree": 1, "disagree": 0}}, "HSE06 against r²SCAN": {"on_each_member's_sign": {"agree": 2, "disagree": 0}, "on_each_pair's_order": {"agree": 1, "disagree": 0}, "mean_difference": 0.5, "mean_absolute_difference_as_percent_of_the_mean_size": 0.6, "mean_absolute_difference_in_changes_between_members_as_percent_of_their_mean_size": 0.0}, "PBEsol against r²SCAN": {"on_each_member's_sign": {"agree": 2, "disagree": 0}, "on_each_pair's_order": {"agree": 1, "disagree": 0}, "mean_difference": -1.7, "mean_absolute_difference_as_percent_of_the_mean_size": 1.9, "mean_absolute_difference_in_changes_between_members_as_percent_of_their_mean_size": 15.4}}}, {"quantity": "the guest's mean stiffness against being moved alone, as a change in per cent from that of the atom that it replaces", "methods_and_checks": ["Each value is from VASP's force constants in that method, our T-matrix for one defect, and phono3py's Boltzmann equation, with our own sum over the three lowest branches. HSE06 and PBEsol take part of their force constants from r²SCAN, so the three aren't independent. Scattering by free carriers is left out, and for dopants that give them the measured added resistivity is typically four times r²SCAN's. For other impurities r²SCAN's is typically off by a factor of 1.6, either way. Both missed our pass mark of 1.5."], "members": [{"member": "a charge of 0", "r²SCAN": -21.0, "HSE06": -15.0, "PBEsol": -15.0}, {"member": "a charge of −1", "note": "In r²SCAN the guest has moved 0.5 Å off the site of the As that it replaces, so it isn't a plain substitution.", "r²SCAN": 0.0, "HSE06": 2.0, "PBEsol": 1.0}], "agreement": {"margin": 2.0, "all methods": {"on_each_member's_sign": {"agree": 1, "disagree": 0, "too_close_to_tell": 1}, "on_each_pair's_order": {"agree": 1, "disagree": 0}}, "HSE06 against r²SCAN": {"on_each_member's_sign": {"agree": 1, "disagree": 0, "too_close_to_tell": 1}, "on_each_pair's_order": {"agree": 1, "disagree": 0}, "mean_difference": 4.0, "mean_absolute_difference_as_percent_of_the_mean_size": 38.1, "mean_absolute_difference_in_changes_between_members_as_percent_of_their_mean_size": 19.0}, "PBEsol against r²SCAN": {"on_each_member's_sign": {"agree": 1, "disagree": 0, "too_close_to_tell": 1}, "on_each_pair's_order": {"agree": 1, "disagree": 0}, "mean_difference": 3.5, "mean_absolute_difference_as_percent_of_the_mean_size": 33.3, "mean_absolute_difference_in_changes_between_members_as_percent_of_their_mean_size": 23.8}}}]}